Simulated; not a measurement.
{"formula": "YMgTl", "space_group": "P-62m", "property": "electric field gradients and quadrupole couplings", "method": {"name": "r²SCAN", "program": "dft", "known_error": "In our tests on 74 crystals, 83 quadrupole couplings of various elements lay typically 10% from the measured ones, and within 25% four times in five, though small ones can be far off."}, "notes": ["The gradients are for atoms at rest. Vzz is the tensor's principal value of largest size. A coupling is the size of eQVzz/h, for the isotope's tabulated quadrupole moment Q (Stone, IAEA, INDC(NDS)-0833, 2021). A site's number counts its element's sites in the structure's order.", "Spin–orbit coupling is left out, which can move the gradients at and beside Tl. In our tests it moved some heavy elements' by next to nothing, and Bi's in Bi₂Se₃ by over half.", "We haven't compared a gradient at Tl1 and Tl2 with measurement, so the known error doesn't cover it."], "caution": "Some of these results are doubtful; see the notes after them.", "structure": {"cell": {"a": 7.539, "c": 4.63}, "sites": [["Y", "3f", 0.429, 0, 0], ["Mg", "3g", 0.7571, 0, 0.5], ["Tl", "1a", 0, 0, 0], ["Tl", "2d", "1/3", "2/3", 0.5]], "relaxed_in": "r²SCAN", "starting_structure": "a measured one from the Crystallography Open Database"}, "values": {"sites": {"Y": {"Vzz_1e21_V_per_m2": 5.61, "asymmetry": 0.84}, "Mg": {"Vzz_1e21_V_per_m2": -0.25, "asymmetry": 0.94, "Vzz_axis": "at right angles to c", "isotope": "25Mg", "quadrupole_coupling_size_MHz": 1.2, "highest_NQR_line_MHz": 0.32}, "Tl1": {"Vzz_1e21_V_per_m2": -6.68, "asymmetry": 0.0}, "Tl2": {"Vzz_1e21_V_per_m2": -18.4, "asymmetry": 0.0}}}, "ground_state": {"method": "r²SCAN", "program": "dft", "energy_above_hull_meV_per_atom": 0, "magnetic_order": "none"}, "notes_on_the_results": {"notes": ["At Y, Tl1 and Tl2, a coarser mesh of k-points may change the gradient by up to a quarter, or by 0.04 × 10²¹ V/m² where it is small.", "Where the asymmetry is near 1, Vzz's sign and axis say little."]}, "run_times": {"this_property": ["r²SCAN single point with electric field gradients (9 atoms, 2,178 k-points): 14 s on 16 vCPUs (AMD EPYC).", "r²SCAN single point with electric field gradients (9 atoms, 1,134 k-points): 33 s on 4 vCPUs (AMD EPYC).", "Together these used 5.9 vCPU-minutes."]}}